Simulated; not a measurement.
{"material": "amorphous Si₀.₇Be₀.₃O₁.₇ on monolayer MoS₂", "family": "amorphous insulators on monolayer channels", "design": {"channel": "MoS2", "host": "Si", "guest": "Be", "share": 0.3, "nitrogen": 0}, "what": "one periodic stack of amorphous Si₀.₇Be₀.₃O₁.₇ and monolayer MoS₂, with two interfaces", "formula": "Be15Mo12H8O89S24Si35", "method": "A stack is periodic, with one perfect trigonal prismatic sheet of 12 formula units between the two faces of a film of the insulator. The film was melted and quenched alone by the learned potential PET-MAD, with every mass set to 25 u, and four hydrogens on each face, which extra anions balance (two H₂O in an oxide). Restraints kept it within 21 Å, the anions apart, and each hydrogen on an anion near its face. That potential, with D3's dispersion, laid the sheet on the film and set the stack's height. Then r²SCAN+rVV10 relaxed its atoms for up to about eight steps at Γ, and r²SCAN at one other k-point lined up the sheet and the film's middle by the potentials at their atoms. The insulator's edges are medians over 6 cells of the glass alone, which PET-MAD quenched and r²SCAN relaxed. They are from PBE0 with 1/ε∞ of exact exchange, in one snapshot of PET-MAD's zero-point and 300 K vibrations. The sheet is cut from the 2H crystal, as r²SCAN+rVV10 relaxes that. Its edges are the free sheet's in HSE06, each moved as spin–orbit coupling moves r²SCAN's. The code is our DFT code, but for the crystal, the spin–orbit shifts and the glass's ε∞, which are VASP's.", "check_against_measurements": {"summary": "This method failed its check, against 20 barriers for holes by photoemission on MoS₂ and WS₂ of one or more layers. A change of insulator was 1.31 eV off (root mean square), where 0.5 was allowed and predicting no change gives 1.28. The values were 1.0 eV off, and the worst, one each of TiO₂ and ZnO, 2.5 eV. Three changes of channel on silica were 0.95 eV off, against 0.57. Six conduction edges by internal photoemission were from 0.4 eV too low to 1.4 eV too high. These figures are from before hydrogen was tethered to the anions in the melt. The channel's gap, which the barrier for electrons subtracts, is unchecked, as are the density, the permittivity and the bonds.", "properties": {}}, "caveats": ["The barriers rest on the dipoles of the film's faces, which the potential and the assumed amount of hydrogen set, and the standard errors leave that out. The potential feels no long-range field, and nothing keeps a film unpolarised. So a stack's barriers are for the film's middle, between faces whose own can differ by 2 eV. An insulator that is grown on a sheet may meet it quite differently, and its screening of the sheet's gap isn't included.", "A stack has a gap if r²SCAN gives it over 0.3 eV at its one k-point. The others are averaged in, and the mean is unsound if they are the majority.", "By our own rule, a cell is partly crystallised if its cations' strongest Bragg peak is over half a perfect crystal's. Glassy ones have 0.15 to 0.4 of it, and some lie between.", "The hybrid's gaps of these glasses can miss those of real films by about 2 eV either way. Silica's is 9.9 eV against a measured 8.9 (Afanas'ev and Stesmans, 2000).", "The quick quench leaves defects in some films, such as molecules of water, or silicon with under four anions."], "against_photoemission": "This very pair wasn't compared. In the check's SiO₂ on monolayer MoS₂, the insulator's conduction edge over the channel's valence edge is 1.41 eV above one group's measured value. In the check's SiO₂ on multilayer MoS₂, the insulator's conduction edge over the channel's valence edge is 0.97 eV above one group's measured value. This design may miss by another amount.", "this_stack": {"electron_barrier_ev": 2.984, "hole_barrier_ev": 3.974, "r2scan_gap_at_one_k_point_ev": 2.103}, "mean_of_all_stacks": {"electron_barrier_ev": 3.12, "hole_barrier_ev": 3.838, "percent_with_a_gap": 87.5}, "partly_crystallised": false, "strongest_bragg_peak_of_the_cations": 0.198, "closest_pair_across_without_hydrogen": {"atoms": "S–Be", "angstrom": 2.31}, "hydrogens_on_no_anion": 0, "oxygens_with_two_or_more_hydrogens": 0, "silicons_with_under_four_anions": 0, "quench_ps": 13.8, "structure_from_learned_potential": {"lattice_angstrom": [[11.0, 0.0, 0.0], [-5.5, 9.526, 0.0], [0.0, 0.0, 27.271]], "sites_fractional": [["Mo", 0.155, 0.675, 0.0634], ["S", 0.8234, 0.3428, 0.0061], ["S", 0.8235, 0.3428, 0.1203], ["Mo", 0.3221, 0.0087, 0.0638], ["S", 0.9884, 0.6763, 0.0067], ["S", 0.988, 0.6756, 0.1205], ["Mo", 0.155, 0.1755, 0.0626], ["S", 0.8228, 0.8426, 0.0059], ["S", 0.8213, 0.8425, 0.1199], ["Mo", 0.3219, 0.5089, 0.0627], ["S", 0.989, 0.1761, 0.0058], ["S", 0.9892, 0.1754, 0.1199], ["Mo", 0.4893, 0.8427, 0.0629], ["S", 0.1555, 0.5085, 0.0065], ["S", 0.156, 0.5086, 0.1202], ["Mo", 0.4889, 0.3441, 0.0626], ["S", 0.1558, 0.0081, 0.0064], ["S", 0.1544, 0.0097, 0.1201], ["Mo", 0.6556, 0.6762, 0.0627], ["S", 0.3215, 0.3422, 0.0054], ["S", 0.3205, 0.3426, 0.1191], ["Mo", 0.8226, 0.0091, 0.0628], ["S", 0.4888, 0.6761, 0.0057], ["S", 0.4889, 0.6757, 0.1197], ["Mo", 0.6585, 0.1764, 0.063], ["S", 0.3213, 0.8429, 0.0067], ["S", 0.3225, 0.8415, 0.1204], ["Mo", 0.822, 0.5089, 0.0631], ["S", 0.4896, 0.1752, 0.0064], ["S", 0.493, 0.1798, 0.1194], ["Mo", 0.9879, 0.842, 0.0634], ["S", 0.6557, 0.51, 0.0058], ["S", 0.655, 0.5102, 0.1197], ["Mo", 0.9893, 0.342, 0.0632], ["S", 0.6559, 0.0096, 0.0058], ["S", 0.6568, 0.0095, 0.1199], ["Be", 0.4161, 0.4179, 0.4393], ["Si", 0.5027, 0.8983, 0.8621], ["O", 0.3604, 0.8905, 0.5524], ["O", 0.2191, 0.755, 0.8322], ["O", 0.0932, 0.5212, 0.673], ["O", 0.1064, 0.9633, 0.2875], ["Si", 0.8165, 0.1161, 0.6551], ["O", 0.7713, 0.3125, 0.5585], ["O", 0.826, 0.342, 0.3958], ["O", 0.8665, 0.1723, 0.8234], ["Si", 0.2609, 0.2333, 0.5219], ["O", 0.745, 0.9595, 0.6789], ["O", 0.4951, 0.5056, 0.6001], ["O", 0.4565, 0.7838, 0.485], ["Si", 0.2776, 0.4379, 0.8367], ["O", 0.1162, 0.6417, 0.9198], ["Si", 0.802, 0.437, 0.4359], ["Si", 0.1972, 0.9442, 0.6689], ["Be", 0.0074, 0.1404, 0.8159], ["O", 0.7148, 0.2979, 0.8229], ["O", 0.3716, 0.527, 0.7896], ["O", 0.3566, 0.3688, 0.8656], ["Si", 0.9866, 0.3743, 0.3887], ["Si", 0.5954, 0.5091, 0.6447], ["Si", 0.8204, 0.4273, 0.8556], ["O", 0.0329, 0.3519, 0.591], ["O", 0.8562, 0.5977, 0.4181], ["Si", 0.884, 0.1504, 0.3155], ["O", 0.3889, 0.7021, 0.3919], ["Be", 0.8797, 0.3417, 0.5228], ["O", 0.8457, 0.0811, 0.5984], ["O", 0.811, 0.0348, 0.3599], ["O", 0.1467, 0.1762, 0.4769], ["O", 0.9907, 0.1096, 0.2894], ["O", 0.882, 0.8391, 0.387], ["O", 0.5298, 0.4053, 0.3073], ["Si", 0.6199, 0.7891, 0.6793], ["O", 0.8518, 0.4337, 0.2841], ["O", 0.6494, 0.8199, 0.4193], ["Si", 0.0035, 0.1763, 0.4646], ["O", 0.5297, 0.224, 0.7303], ["O", 0.6486, 0.0812, 0.7642], ["O", 0.3758, 0.523, 0.3228], ["Si", 0.983, 0.1945, 0.5708], ["Be", 0.6214, 0.3903, 0.7294], ["O", 0.2977, 0.6752, 0.737], ["O", 0.2879, 0.1052, 0.5483], ["O", 0.8988, 0.5716, 0.8239], ["O", 0.2862, 0.8785, 0.2875], ["O", 0.1173, 0.3116, 0.8267], ["Si", 0.2944, 0.9198, 0.8143], ["O", 0.7224, 0.5435, 0.2384], ["O", 0.4519, 0.3301, 0.2141], ["O", 0.385, 0.127, 0.4145], ["Si", 0.4191, 0.0589, 0.55], ["Be", 0.4799, 0.1859, 0.2089], ["O", 0.6776, 0.4237, 0.6244], ["O", 0.2659, 0.252, 0.2962], ["Si", 0.1227, 0.1041, 0.3125], ["O", 0.9466, 0.0474, 0.8686], ["Si", 0.8045, 0.928, 0.4016], ["O", 0.5103, 0.4039, 0.6908], ["O", 0.009, 0.7054, 0.2596], ["O", 0.7378, 0.4547, 0.9008], ["O", 0.0405, 0.6515, 0.7405], ["O", 0.1707, 0.9581, 0.8123], ["O", 0.5031, 0.0011, 0.6818], ["Si", 0.899, 0.708, 0.373], ["O", 0.5207, 0.153, 0.5933], ["Be", 0.4175, 0.8566, 0.6633], ["Si", 0.681, 0.2801, 0.6074], ["Si", 0.3645, 0.6629, 0.3332], ["Si", 0.0514, 0.9349, 0.7702], ["Si", 0.1242, 0.8286, 0.2949], ["O", 0.498, 0.1187, 0.4982], ["O", 0.6722, 0.6764, 0.6607], ["Be", 0.8069, 0.0467, 0.8608], ["Be", 0.7542, 0.281, 0.2697], ["O", 0.773, 0.1583, 0.2809], ["O", 0.1827, 0.6605, 0.4997], ["Si", 0.2423, 0.6829, 0.8813], ["Si", 0.4296, 0.6868, 0.7693], ["O", 0.251, 0.544, 0.8697], ["O", 0.0976, 0.1408, 0.5674], ["O", 0.5672, 0.7393, 0.7356], ["Si", 0.4836, 0.2174, 0.4581], ["O", 0.0682, 0.7573, 0.3542], ["O", 0.3423, 0.6324, 0.566], ["O", 0.0785, 0.5427, 0.4061], ["O", 0.3954, 0.7937, 0.9047], ["Si", 0.8553, 0.5776, 0.2753], ["O", 0.1387, 0.0953, 0.3705], ["Si", 0.1645, 0.6622, 0.7074], ["Be", 0.1329, 0.6525, 0.3638], ["O", 0.9443, 0.2227, 0.514], ["O", 0.2076, 0.6306, 0.3234], ["Be", 0.738, 0.1843, 0.8022], ["Si", 0.3337, 0.7398, 0.526], ["O", 0.1153, 0.9176, 0.6175], ["Be", 0.984, 0.3147, 0.8456], ["O", 0.7433, 0.2153, 0.6486], ["Si", 0.3822, 0.3834, 0.3294], ["O", 0.7588, 0.5145, 0.7403], ["O", 0.2391, 0.8085, 0.6714], ["O", 0.4052, 0.3025, 0.4825], ["O", 0.6608, 0.9758, 0.8794], ["O", 0.9461, 0.4031, 0.8767], ["O", 0.6379, 0.3535, 0.4477], ["Si", 0.5862, 0.3972, 0.2538], ["O", 0.3619, 0.0416, 0.2155], ["Be", 0.0742, 0.5657, 0.4654], ["O", 0.433, 0.9979, 0.8499], ["O", 0.4692, 0.5648, 0.4508], ["Si", 0.3473, 0.4973, 0.5883], ["O", 0.9126, 0.7798, 0.7771], ["O", 0.8858, 0.0237, 0.4492], ["O", 0.994, 0.309, 0.3378], ["Si", 0.0893, 0.3864, 0.6486], ["Be", 0.4278, 0.2343, 0.6924], ["Be", 0.2821, 0.1676, 0.3941], ["O", 0.9123, 0.454, 0.4809], ["O", 0.3165, 0.1077, 0.6672], ["O", 0.0249, 0.0626, 0.774], ["O", 0.4853, 0.77, 0.6492], ["Be", 0.1504, 0.0381, 0.586], ["O", 0.2867, 0.38, 0.5439], ["O", 0.0401, 0.3048, 0.4292], ["Si", 0.8966, 0.6258, 0.7691], ["O", 0.3637, 0.9586, 0.7601], ["O", 0.9789, 0.2355, 0.6749], ["O", 0.4784, 0.795, 0.8149], ["O", 0.6132, 0.2644, 0.2439], ["Si", 0.5174, 0.0663, 0.7351], ["O", 0.1027, 0.9211, 0.7158], ["O", 0.2528, 0.4305, 0.6383], ["O", 0.3658, 0.3401, 0.3877], ["Si", 0.49, 0.7152, 0.4374], ["O", 0.4853, 0.7837, 0.2997], ["O", 0.8116, 0.6319, 0.3249], ["H", 0.2885, 0.0009, 0.1914], ["H", 0.3254, 0.95, 0.2598], ["H", 0.361, 0.3036, 0.2285], ["H", 0.4625, 0.8544, 0.2902], ["H", 0.9646, 0.9744, 0.8781], ["H", 0.7781, 0.5515, 0.91], ["H", 0.0416, 0.5451, 0.9111], ["H", 0.4554, 0.4053, 0.8613]]}, "structure_after_r2scan": {"lattice_angstrom": [[11.0, 0.0, 0.0], [-5.5, 9.526, 0.0], [0.0, 0.0, 27.271]], "sites_fractional": [["Mo", 0.148, 0.683, 0.0652], ["S", 0.8166, 0.3505, 0.0077], ["S", 0.8168, 0.351, 0.1226], ["Mo", 0.3153, 0.0164, 0.0659], ["S", 0.9812, 0.6838, 0.0082], ["S", 0.9811, 0.6827, 0.1227], ["Mo", 0.1486, 0.1835, 0.0649], ["S", 0.816, 0.8506, 0.0077], ["S", 0.815, 0.8504, 0.1225], ["Mo", 0.3156, 0.5174, 0.0651], ["S", 0.9821, 0.1838, 0.0076], ["S", 0.9822, 0.1832, 0.1224], ["Mo", 0.482, 0.8507, 0.065], ["S", 0.149, 0.5164, 0.0083], ["S", 0.149, 0.517, 0.1226], ["Mo", 0.4822, 0.3518, 0.065], ["S", 0.1493, 0.0163, 0.0081], ["S", 0.1479, 0.017, 0.1226], ["Mo", 0.6488, 0.6843, 0.065], ["S", 0.3153, 0.3506, 0.0075], ["S", 0.3141, 0.3506, 0.1218], ["Mo", 0.8154, 0.017, 0.065], ["S", 0.4821, 0.6842, 0.0076], ["S", 0.4823, 0.6843, 0.1224], ["Mo", 0.6511, 0.184, 0.0651], ["S", 0.3143, 0.8506, 0.0082], ["S", 0.3146, 0.8482, 0.1225], ["Mo", 0.815, 0.5167, 0.0651], ["S", 0.4825, 0.1834, 0.0084], ["S", 0.4862, 0.1866, 0.1221], ["Mo", 0.9817, 0.85, 0.0655], ["S", 0.6485, 0.5176, 0.0077], ["S", 0.6488, 0.5181, 0.1219], ["Mo", 0.9826, 0.3502, 0.0653], ["S", 0.6488, 0.017, 0.0076], ["S", 0.6492, 0.0167, 0.1224], ["Be", 0.422, 0.4167, 0.4394], ["Si", 0.5005, 0.8965, 0.8614], ["O", 0.3629, 0.8878, 0.5513], ["O", 0.2176, 0.7521, 0.831], ["O", 0.097, 0.5199, 0.6715], ["O", 0.1057, 0.959, 0.2894], ["Si", 0.8188, 0.1128, 0.6545], ["O", 0.7749, 0.3103, 0.558], ["O", 0.8291, 0.3381, 0.3953], ["O", 0.8643, 0.1708, 0.8231], ["Si", 0.2642, 0.2306, 0.5216], ["O", 0.7459, 0.956, 0.6782], ["O", 0.4984, 0.5036, 0.5988], ["O", 0.4597, 0.7815, 0.4841], ["Si", 0.2751, 0.4361, 0.837], ["O", 0.1145, 0.6447, 0.9193], ["Si", 0.8046, 0.4329, 0.4354], ["Si", 0.1967, 0.9414, 0.6675], ["Be", 0.0049, 0.1369, 0.816], ["O", 0.7112, 0.296, 0.8218], ["O", 0.3678, 0.5246, 0.7895], ["O", 0.3536, 0.3664, 0.8658], ["Si", 0.9898, 0.3713, 0.3881], ["Si", 0.597, 0.5062, 0.644], ["Si", 0.8176, 0.4258, 0.8543], ["O", 0.0365, 0.3498, 0.5902], ["O", 0.8603, 0.5943, 0.418], ["Si", 0.8888, 0.1496, 0.3145], ["O", 0.3908, 0.6975, 0.3914], ["Be", 0.8837, 0.339, 0.5226], ["O", 0.8492, 0.0787, 0.5978], ["O", 0.8179, 0.0341, 0.359], ["O", 0.1512, 0.174, 0.4761], ["O", 0.9959, 0.1102, 0.288], ["O", 0.8858, 0.8366, 0.3877], ["O", 0.5353, 0.4031, 0.3074], ["Si", 0.6201, 0.785, 0.6788], ["O", 0.853, 0.431, 0.285], ["O", 0.652, 0.821, 0.4178], ["Si", 0.0077, 0.1738, 0.4642], ["O", 0.5285, 0.22, 0.7285], ["O", 0.6464, 0.0775, 0.7641], ["O", 0.3799, 0.5205, 0.3219], ["Si", 0.9868, 0.192, 0.5704], ["Be", 0.6198, 0.3859, 0.7282], ["O", 0.299, 0.6754, 0.7359], ["O", 0.2913, 0.1024, 0.5478], ["O", 0.8962, 0.5692, 0.822], ["O", 0.2923, 0.882, 0.2898], ["O", 0.1154, 0.3088, 0.8266], ["Si", 0.292, 0.9168, 0.8131], ["O", 0.7288, 0.5448, 0.2387], ["O", 0.4594, 0.3352, 0.2135], ["O", 0.384, 0.1236, 0.4141], ["Si", 0.4224, 0.0563, 0.5492], ["Be", 0.4823, 0.1879, 0.2067], ["O", 0.679, 0.4201, 0.6241], ["O", 0.2705, 0.2492, 0.2968], ["Si", 0.1257, 0.1032, 0.3127], ["O", 0.9439, 0.045, 0.8686], ["Si", 0.8087, 0.9269, 0.401], ["O", 0.5083, 0.3997, 0.6892], ["O", 0.0158, 0.703, 0.2607], ["O", 0.7345, 0.4538, 0.8991], ["O", 0.0394, 0.6481, 0.7387], ["O", 0.1673, 0.9541, 0.8112], ["O", 0.5034, 0.9977, 0.6812], ["Si", 0.9039, 0.7064, 0.3734], ["O", 0.5243, 0.1505, 0.5923], ["Be", 0.4183, 0.8528, 0.6632], ["Si", 0.6842, 0.2775, 0.6068], ["Si", 0.3675, 0.6597, 0.3326], ["Si", 0.0493, 0.9325, 0.7689], ["Si", 0.1291, 0.8276, 0.2961], ["O", 0.5006, 0.1156, 0.4973], ["O", 0.6734, 0.673, 0.6602], ["Be", 0.8051, 0.0462, 0.8611], ["Be", 0.7563, 0.2791, 0.2687], ["O", 0.7761, 0.1571, 0.2807], ["O", 0.1862, 0.6579, 0.4983], ["Si", 0.2399, 0.6816, 0.8809], ["Si", 0.4286, 0.6843, 0.769], ["O", 0.2474, 0.5417, 0.8698], ["O", 0.1024, 0.1391, 0.5669], ["O", 0.5653, 0.734, 0.7347], ["Si", 0.4853, 0.2138, 0.4573], ["O", 0.0731, 0.7555, 0.3553], ["O", 0.3447, 0.6296, 0.5649], ["O", 0.0818, 0.5395, 0.4052], ["O", 0.3932, 0.7923, 0.9038], ["Si", 0.8604, 0.5767, 0.2757], ["O", 0.1385, 0.0972, 0.3711], ["Si", 0.1651, 0.6606, 0.7063], ["Be", 0.1381, 0.6508, 0.3637], ["O", 0.9487, 0.2201, 0.5136], ["O", 0.2113, 0.6291, 0.3226], ["Be", 0.7347, 0.1812, 0.8024], ["Si", 0.3365, 0.7372, 0.5251], ["O", 0.1131, 0.912, 0.6163], ["Be", 0.9821, 0.313, 0.8453], ["O", 0.7459, 0.212, 0.6479], ["Si", 0.3874, 0.3814, 0.3292], ["O", 0.7581, 0.511, 0.7378], ["O", 0.2394, 0.8064, 0.6704], ["O", 0.4091, 0.3003, 0.4823], ["O", 0.6583, 0.9756, 0.879], ["O", 0.9437, 0.4025, 0.8755], ["O", 0.6398, 0.3497, 0.4464], ["Si", 0.592, 0.3977, 0.2534], ["O", 0.3644, 0.0459, 0.2186], ["Be", 0.0763, 0.5618, 0.4645], ["O", 0.4302, 0.9955, 0.8488], ["O", 0.4772, 0.5646, 0.45], ["Si", 0.3505, 0.4951, 0.5873], ["O", 0.9108, 0.7765, 0.7743], ["O", 0.8887, 0.0215, 0.4489], ["O", 0.999, 0.3081, 0.337], ["Si", 0.0927, 0.3843, 0.6479], ["Be", 0.4276, 0.2299, 0.6903], ["Be", 0.2821, 0.1675, 0.3947], ["O", 0.9154, 0.4491, 0.4802], ["O", 0.3166, 0.1051, 0.6636], ["O", 0.02, 0.0584, 0.7735], ["O", 0.4863, 0.7667, 0.6482], ["Be", 0.1545, 0.036, 0.5858], ["O", 0.29, 0.3783, 0.5427], ["O", 0.0432, 0.3017, 0.4286], ["Si", 0.895, 0.6224, 0.7671], ["O", 0.3616, 0.9562, 0.7589], ["O", 0.9818, 0.233, 0.674], ["O", 0.4784, 0.794, 0.814], ["O", 0.618, 0.2652, 0.242], ["Si", 0.5162, 0.0626, 0.7345], ["O", 0.1047, 0.9226, 0.7147], ["O", 0.2558, 0.4271, 0.6372], ["O", 0.3706, 0.3396, 0.3878], ["Si", 0.4941, 0.7136, 0.4367], ["O", 0.4898, 0.7803, 0.2994], ["O", 0.8174, 0.6317, 0.3252], ["H", 0.2945, 0.9929, 0.1943], ["H", 0.3318, 0.9559, 0.2626], ["H", 0.3673, 0.3154, 0.2244], ["H", 0.4726, 0.8552, 0.2906], ["H", 0.9609, 0.9718, 0.8792], ["H", 0.7795, 0.5493, 0.9103], ["H", 0.0394, 0.5484, 0.9111], ["H", 0.4536, 0.4063, 0.8648]]}, "definitions": "The barrier for holes is the channel's valence edge less the insulator's, and that for electrons is the insulator's conduction edge less the channel's. By our own rule, the glass's valence edge passes over one filled level for every 20 anions, which in oxides usually puts it 0.2 to 0.7 eV under the highest, and with nitrogen can put it further. Its conduction edge passes over up to as many empty levels that are spread over fewer than ten atoms.", "run_times": ["r²SCAN and HSE06 on the channel in our DFT code, 2 runs (3 to 12 atoms): 8 to 30 s each on 16 vCPUs (AMD EPYC, Intel Xeon).", "melt, quench and vibrations of the glass with PET-MAD, 6 runs (124 atoms): 3,229 to 3,577 s each on 4 vCPUs (AMD EPYC).", "r²SCAN relaxation of the glass in our DFT code, 6 runs (124 atoms): 152 to 653 s each on 16 vCPUs (AMD EPYC).", "levels of the glass in our DFT code, once with HSE06 and twice with dielectric-dependent PBE0, 6 runs (124 atoms): 196 to 462 s each on 16 vCPUs (AMD EPYC, Intel Xeon).", "melt and quench of the film with PET-MAD, 16 runs (147 atoms): 2,085 to 3,299 s each on 4 vCPUs (AMD EPYC).", "relaxation of the sheet on the film with PET-MAD and D3, 16 runs (183 atoms): 360 to 866 s each on 4 vCPUs (AMD EPYC).", "r²SCAN+rVV10 relaxation of the stack in our DFT code, 16 runs (183 atoms): 58 to 315 s each on 16 vCPUs (AMD EPYC, Intel Xeon)."]}